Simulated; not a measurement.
{"formula": "Sc2InO", "space_group": "Cmcm", "property": "plasma frequency and Fermi velocity", "method": {"name": "r²SCAN", "program": "The DFT code and BoltzTraP2 26.3.1", "known_error": "In our tests on 28 metals, its plasma frequencies missed the measured ones by 13% in the median and were mostly too high, most of all in the magnets Fe and FeSn, at 1.7 and 2.6 times the measured."}, "notes": ["BoltzTraP2 interpolated the bands from 302 irreducible k-points. The sums over the Fermi surface are at 300 K, without spin–orbit coupling. The plasma frequency is Drude's, unscreened. All electrons are taken to have one mean free path λ, which isn't calculated. Correlations that make electrons heavier are left out."], "structure": {"cell": {"a": 4.226, "b": 15.633, "c": 4.237}, "sites": [["Sc", "4c", 0, 0.0844, 0.25], ["Sc", "4c", 0, 0.7496, 0.25], ["In", "4c", 0, 0.423, 0.25], ["O", "4c", 0, 0.2177, 0.25]], "relaxed_in": "r²SCAN", "starting_structure": "a calculated one from the Alexandria database"}, "values": {"plasma_frequency_eV": 2.75, "rms_fermi_velocity_1e5_m_per_s": 3.48, "resistivity_times_mean_free_path_1e-16_ohm_m2": 24.1, "lowest_plasma_frequency_eV": 1.75, "highest_plasma_frequency_eV": 3.53, "resistivity_times_mean_free_path_along_best_axis_1e-16_ohm_m2": 14.7, "resistivity_times_mean_free_path_along_worst_axis_1e-16_ohm_m2": 49.9}, "ground_state": {"method": "r²SCAN", "program": "dft", "energy_above_hull_meV_per_atom": 31, "magnetic_order": "none"}, "notes_on_the_results": {"notes": ["The plasma frequency is 3.53 eV along c, 2.69 along a and 1.75 along b, with a root mean square of 2.75. On their own k-mesh, these sums have 0.42 states per eV and atom at the Fermi level.", "The resistivity times λ is 14.7 × 10⁻¹⁶ Ω m² along c, 27.3 along a and 49.9 along b, with a harmonic mean of 24.1."]}, "run_times": {"this_property": ["r²SCAN single point with band energies (8 atoms, 336 k-points, bands at 112 k-points): 20 s on 4 vCPUs (AMD EPYC).", "r²SCAN single point with band energies, 2 runs (8 atoms, 336 k-points): 10 s (bands at 302 k-points) and 11 s (bands at 320 k-points) on 16 vCPUs (AMD EPYC).", "BoltzTraP2, band interpolation and Boltzmann transport, 2 runs (8 atoms, 6 bands): 4 s (112 irreducible k-points) and 5 s (302 irreducible k-points) on 4 vCPUs (AMD EPYC).", "Together these used 7.5 vCPU-minutes."]}}